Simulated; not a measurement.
{"formula": "CsRbMnCl4", "space_group": "P2_1/m", "property": "relaxed structure and formation energy", "method": {"name": "r²SCAN+U+rVV10 (U = 1.7 eV on Mn)", "program": "dft", "known_error": "On oxides and halides with a U in our tests, it missed measured formation enthalpies by 0.03 eV per atom and volumes by 2% on average. Its competing phases and elements may have used any of our builds. Put on one zero, their energies agreed within 0.13 meV per atom in nine of ten, but about one magnetic run in fifty ended in another state."}, "notes": ["A learned potential took the relaxation's first steps, and DFT finished it. No distortion of lower symmetry was looked for, except any that an order of spins or orbitals brings, so the crystal may be unstable against one.", "The hull is built from a list of measured and predicted phases of these elements, in the same method. Most of those were relaxed by a learned potential and then loosely by DFT, which in a few left the potential's cell as it was.", "The energies of the metals with a U, and of O₂, F₂ and Cl₂, each have a shift that is fitted to measured formation enthalpies.", "A label such as Cl1 counts that element's sites, in the structure's order.", "The formation energy is relative to bcc Cs, bcc Rb, Mn's fitted energy and Cl₂'s fitted energy.", "Our list of phases has no other structure of this formula, so none was compared.", "In our tests on five chlorides and bromides, the gap in r²SCAN with a U was up to 1.5 eV too narrow.", "r²SCAN+U+rVV10 can choose the wrong magnetic order, or give one to a crystal that really has none."], "caution": "Some of these results are doubtful; see the notes after them.", "structure": {"cell": {"a": 6.626, "b": 7.205, "c": 10.004, "beta": 112.37}, "sites": [["Cs", "2e", 0.1418, 0.25, 0.3992], ["Rb", "2e", 0.3106, 0.25, 0.977], ["Mn", "2e", 0.6716, 0.25, 0.7758], ["Cl", "2e", 0.8512, 0.25, 0.0328], ["Cl", "2e", 0.9157, 0.25, 0.6588], ["Cl", "4f", 0.5564, 0.489, 0.2798]], "relaxed_in": "r²SCAN+U+rVV10 (U = 1.7 eV on Mn)", "before_relaxation": {"source": "a calculated one from the Alexandria database", "space_group": "P2_1/m", "cell": {"a": 7.506, "b": 7.433, "c": 9.617, "beta": 108.75}, "sites": [["Cs", "2e", 0.2108, 0.25, 0.4262], ["Rb", "2e", 0.2854, 0.25, 0.9526], ["Mn", "2e", 0.7191, 0.25, 0.8028], ["Cl", "2e", 0.8945, 0.25, 0.054], ["Cl", "2e", 0.9118, 0.25, 0.6512], ["Cl", "4f", 0.4898, 0.5047, 0.2507]]}}, "values": {"formation_energy_eV_per_atom": -2.014, "energy_above_hull_meV_per_atom": 38, "band_gap_eV": 4.56, "gap_is_direct": true, "least_direct_gap_eV": 4.56, "density_g_per_cm3": 3.12, "volume_Å3_per_atom": 31.55, "magnetic_order": "antiferromagnetic", "kind_of_order_is_decided_in_this_method": false, "net_moment_μB_per_formula_unit": 0.0, "dimensions_of_bonding": 3, "is_polar": false, "nearest_neighbours_Å": {"Mn–Cl": 2.33, "Rb–Cl": 3.26, "Cs–Cl": 3.43}, "neighbours": {"Cs": "10 Cl at 3.43 to 3.99 Å [1 more Cl at 4.79 Å]", "Rb": "9 Cl at 3.26 to 3.75 Å and 1 Mn at 3.67 Å", "Mn": "4 Cl (1 at 2.33, 2 at 2.34 and 1 at 2.39 Å) [MnCl₄ tetrahedron, angles 106 to 113°]", "Cl1": "1 Mn at 2.39 Å, 4 Rb (1 at 3.30, 1 at 3.41 and 2 at 3.75 Å) and 1 Cs at 3.43 Å", "Cl2": "1 Mn at 2.33 Å, 1 Rb at 3.26 Å and 3 Cs (1 at 3.46 and 2 at 3.65 Å)", "Cl3": "1 Mn at 2.34 Å, 2 Rb at 3.32 and 3.55 Å and 3 Cs (1 at 3.60, 1 at 3.80 and 1 at 3.99 Å)"}, "lowest_mixture_of_other_formulas": [{"formula": "CsMnCl3", "space_group": "R-3m", "share_of_atoms": 0.714, "formation_energy_eV_per_atom": -1.982, "structure_is_from": "the Materials Project"}, {"formula": "RbCl", "space_group": "Pm-3m", "share_of_atoms": 0.286, "formation_energy_eV_per_atom": -2.226, "structure_is_from": "the Materials Project"}], "energy_above_that_mixture_meV_per_atom": 38}, "notes_on_the_results": {"notes": ["The lowest orders that were compared lie within 1 meV per magnetic atom of each other, so in this method the crystal would order only below about 10 K, if at all, unless other pairs of spins couple more strongly.", "The crystal's relaxation moved far from the starting structure.", "The RbCl in the mixture lies 5 meV per atom below its usual form, which is in space group Fm-3m (COD 9009736).", "The magnetic order is undecided, since the lowest states are too close to rank with confidence.", "The gap depends on the order: in r²SCAN+U+rVV10 and on the same k-points, another state, with a net moment of 5.0 μB per formula unit, has a gap that is 0.16 eV narrower.", "Occupations of the d shells' natural orbitals, out of 1 for each spin, with U = 1.7 eV on Mn: Mn, majority 1.00 × 2, 0.99 × 3 and minority 0.08 × 3, 0.04 × 2.", "The band gap is direct, at Γ."]}, "run_times": {"relaxation_and_ground_state": ["The learned potential PET-OMat, first guess at the structure, which DFT may not use (14 atoms): 9 s on 4 vCPUs (AMD EPYC).", "r²SCAN+U+rVV10 single point, 18 runs (spin-polarised): from 6 s (14 atoms, 3×3×3 k-mesh) to 25 s (28 atoms, 18 k-points, light settings) on 16 vCPUs, summing to 3.4 min.", "r²SCAN+U+rVV10 single point, 5 runs (14 atoms, spin-polarised, light settings): from 8 s to 11 s (both of those: 18 k-points) on 4 vCPUs (AMD EPYC), summing to 43 s.", "r²SCAN+U+rVV10 relaxation, 2 runs (14 atoms, spin-polarised): 11 s (24 k-points, 2 steps) and 19 s (3×3×3 k-mesh, 9 steps) on 16 vCPUs (AMD EPYC).", "r²SCAN+U+rVV10 single point with band energies, 2 runs (14 atoms, 90 k-points, spin-polarised): 12 s (bands at 10 k-points) and 21 s (bands at 78 k-points) on 16 vCPUs (AMD EPYC).", "Together these used 74 vCPU-minutes."]}}